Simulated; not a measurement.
{"material": "amorphous Ge₅₀Se₅₀", "family": "selector and phase-change alloys", "design": {"base": "Ge", "second": "Se", "second_percent": 50, "third": null, "third_percent": 0, "fourth": null, "fourth_percent": 0}, "nominal_atomic_percent": {"Ge": 50.0, "Se": 50.0}, "method": "A learned potential (a NEP) cooled 6 melts of about 100 atoms (starting temperature 1200 K) at 0.7 K/ps, under 0.3 GPa, and another, PET-MAD, annealed them. r²SCAN+rVV10 then relaxed each glass's atoms and volume at 0 K. The melts were cooled under a load, which was chosen to bring six trial glasses near their measured densities. So fast a quench leaves more disorder than a real glass has, and the composition may really crystallise or unmix. VASP then calculated the cells in r²SCAN+rVV10 at one k-point, without spin. A learned potential proposes how the ions follow a strain or a field, and directions in which it slides are pinned. That can leave one cell's modulus a fifth too high. The moduli are Voigt's averages, an upper bound. Neighbours are counted within 0.4 Å of the sum of their covalent radii but not across four-membered rings, and their means are over the atoms. The mean bond length averages each kind of bond's median. The formation energy is from the elements' crystals and molecules, with no correction. The electrons' responses are plain r²SCAN's. The spectrum is of independent electrons on a finer mesh, with the empty bands raised by HSE06's shift. Tauc's line is fitted where α is 100,000 to 400,000 per cm. The index is at 1550 nm, from that spectrum alone. The index leaves out the defects' absorption, below the Tauc gap or under 0.25 eV in r²SCAN. A nearly gapless cell's index can be a fifth from the others'.", "check_against_measurements": {"summary": "Against measurements on chalcogenide films and glasses, this method's mean error, and its root-mean-square error in a change, were: density 3% low and 4% (32 cases, and 1 with no value); Young's modulus 14% low and 20% (32 cases); index 7% high and 11% (18 cases); dielectric constant κ 4% high and 24% (8 cases, and 2 with no value); Tauc gap 22% low and 29% (27 cases). Over amorphous materials of all sorts, they were 1% high and 2% for 50 bond lengths, and 1% high and 13% for 53 coordination numbers. Between like materials the Tauc gap did no better than predicting no change. There were too few cases to judge dielectric constant κ. No formation energy or thermal conductivity was compared.", "properties": {"density": {"bar": "met", "least_change_taken_as_resolved": "10%"}, "Young's modulus": {"bar": "missed, with an error in a change of 20%, against a bar of 13% and 44% for predicting no change", "least_change_taken_as_resolved": "22%"}, "refractive index": {"bar": "missed, with an error in a change of 11%, against a bar of 3.5% and 22% for predicting no change", "least_change_taken_as_resolved": "13%"}, "mean bond length": {"bar": "missed, with an error in a change of 2.7% among films, against a bar of 2% and 22% for predicting no change", "least_change_taken_as_resolved": "4%"}, "mean coordination number": {"bar": "missed, with an error in a change of 13% (15% among films), against a bar of 10% and 69% for predicting no change", "least_change_taken_as_resolved": "17%"}}, "failed": {"Tauc gap, between like materials": "an error in a change of 29%, against a bar of 9% and 24% for predicting no change"}}, "remarks": ["Tauc's line is fitted to the cells' mean r²SCAN spectrum of independent electrons, raised by that much, where α is 100,000 to 400,000 cm⁻¹."], "density_g_per_cm3": {"mean": 4.778, "standard_error": 0.019, "cells": 6}, "youngs_modulus_gpa": {"mean": 30.364, "standard_error": 1.211, "cells": 6}, "refractive_index": {"mean": 3.553, "standard_error": 0.031, "cells": 4}, "static_dielectric_constant": {"mean": 19.982, "standard_error": 1.073, "cells": 4}, "tauc_gap_ev": {"mean": 0.841, "standard_error": 0.041, "cells": 4}, "mean_coordination": {"mean": 3.01, "standard_error": 0.016, "cells": 6}, "mean_bond_length_angstrom": {"mean": 2.483, "standard_error": 0.006, "cells": 6}, "formation_energy_ev_per_atom": {"mean": -0.117, "standard_error": 0.001, "cells": 6}, "neighbours": {"Ge": {"Ge": {"number": 1.18, "median_distance_angstrom": 2.526}, "Se": {"number": 2.42, "median_distance_angstrom": 2.473}}, "Se": {"Ge": {"number": 2.42, "median_distance_angstrom": 2.473}}}, "spectrum": {"note": "Near and below the gap it includes the defect states that so fast a quench leaves.", "photon_energy_ev": [0.3, 0.8, 1.3, 1.8, 2.3, 2.8, 3.3, 3.8], "epsilon_2": [0.0, 0.589, 2.673, 5.332, 7.252, 8.962, 10.57, 11.641]}, "notes_on_the_results": {"remarks": ["HSE06's highest filled and lowest empty levels at Γ, which may be a defect's, lie 1.05, 0.77, 0.81, 1.02 eV apart in the cells. It puts the six levels on each side of the gap 0.37 eV further apart, on average, than r²SCAN does.", "The cells' own indices are 3.467, 3.618, 3.566, 3.560, and those cells' mean density is 4.784 g/cm³."]}, "run_times": ["melt and quench on a learned NEP in LAMMPS, and an anneal on PET-MAD-S 1.6, 6 runs (100 atoms): 1,397 to 1,467 s each on 4 vCPUs (AMD EPYC).", "r²SCAN+rVV10 relaxation in VASP, 6 runs (100 atoms): 383 to 1,181 s each on 16 vCPUs (AMD EPYC, Intel Xeon).", "r²SCAN response to a field in VASP, 4 runs (100 atoms): 1,326 to 2,323 s each on 16 vCPUs (AMD EPYC, Intel Xeon).", "r²SCAN+rVV10 force constants in VASP, 4 runs (100 atoms): 348 to 622 s each on 16 vCPUs (AMD EPYC, Intel Xeon).", "r²SCAN+rVV10 elastic constants in VASP, 6 runs (100 atoms): 581 to 1,309 s each on 16 vCPUs (Intel Xeon).", "HSE06 levels in VASP, 4 runs (100 atoms): 147 to 205 s each on 16 vCPUs (AMD EPYC, Intel Xeon).", "r²SCAN optical spectrum in VASP, 4 runs (100 atoms): 354 to 462 s each on 16 vCPUs (AMD EPYC, Intel Xeon)."]}